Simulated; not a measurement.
{"formula": "MgNi12B5", "space_group": "Immm", "property": "Bader charges", "method": {"name": "r²SCAN, with Bader's analysis of the density", "program": "our DFT code", "known_error": "In our tests on over 100 crystals, our DFT code's and VASP's mean charges of an element differed by 0.01 e in the median, and by about 0.3 e at most, in perchlorates, where our DFT code's match a calculation with all the electrons."}, "notes": ["Sites are numbered by element in the order of the structure's list, and are given only where an element's atoms differ by 0.05 e or more.", "A Bader charge is not an oxidation state: in a salt it's usually smaller, and in an alloy it also counts how the atoms share the space.", "Our own script averages the atoms' charges, and gives any maximum of the density on a bond between two like atoms of a non-metal or metalloid to those atoms.", "Electrons between the atoms, as in an electride, count as an atom's unless the density has a maximum there."], "structure": {"cell": {"a": 6.65, "b": 6.672, "c": 7.52}, "sites": [["Mg", "2a", 0, 0, 0], ["Ni", "8l", 0, 0.1867, 0.2788], ["Ni", "8m", 0.313, 0, 0.1796], ["Ni", "8n", 0.218, 0.3183, 0], ["B", "2c", 0.5, 0.5, 0], ["B", "4h", 0, 0.3539, 0.5], ["B", "4j", 0.5, 0, 0.3824]], "relaxed_in": "r²SCAN", "starting_structure": "a calculated one from the Alexandria database"}, "values": {"mean_charges_e": {"Mg": 1.57, "Ni": -0.06, "B": -0.18}, "charges_of_unlike_sites_e": {"Ni1": -0.11, "Ni2": -0.08, "Ni3": 0.02, "B1": -0.1, "B2": -0.16, "B3": -0.23}, "mean_basin_volumes_Å3": {"Mg": 4.5, "Ni": 10.7, "B": 6.8}}, "ground_state": {"method": "r²SCAN", "program": "our DFT code", "energy_above_hull_meV_per_atom": 95, "magnetic_order": "none"}, "run_times": {"this_property": ["Our DFT code, r²SCAN single point with Bader charges (18 atoms, 8×8×8 k-mesh): 31 s on 16 vCPUs (Intel Xeon)."]}}